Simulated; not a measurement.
{"formula": "PON3F2", "space_group": "P-1", "property": "relaxed structure and formation energy", "method": {"name": "r²SCAN+rVV10", "program": "dft", "known_error": "On crystals of molecules or chains in our tests, it missed measured formation enthalpies by 0.07 eV per atom and volumes by 3% on average. Its competing phases and elements may have used any of our builds. Put on one zero, their energies agreed within 0.13 meV per atom in nine of ten, but about one magnetic run in fifty ended in another state."}, "notes": ["A learned potential took the relaxation's first steps, and DFT finished it. No distortion of lower symmetry was looked for, except any that an order of spins or orbitals brings, so the crystal may be unstable against one.", "The hull is built from a list of measured and predicted phases of these elements, in the same method. Most of those were relaxed by a learned potential and then loosely by DFT, which in a few left the potential's cell as it was.", "The cohesive energy is relative to free atoms, and not to free molecules.", "A label such as P1 counts that element's sites, in the structure's order.", "Our list of phases has no other structure of this formula, so none was compared.", "In a crystal of molecules, the gap in r²SCAN+rVV10 was typically 35 to 45% narrower than by G₀W₀ in our tests."], "structure": {"cell": {"a": 5.431, "b": 5.567, "c": 12.426, "alpha": 97.84, "beta": 91.48, "gamma": 90.07}, "sites": [["P", "2i", 0.1707, 0.2269, 0.4229], ["P", "2i", 0.2429, 0.8845, 0.9008], ["O", "2i", 0.0936, 0.7685, 0.5605], ["O", "2i", 0.2495, 0.1168, 0.9704], ["N", "2i", 0.2395, 0.3084, 0.7099], ["N", "2i", 0.2469, 0.6332, 0.9567], ["N", "2i", 0.2546, 0.6469, 0.0567], ["N", "2i", 0.2616, 0.6363, 0.1461], ["N", "2i", 0.2852, 0.2841, 0.6215], ["N", "2i", 0.3622, 0.2587, 0.5286], ["F", "2i", 0.0202, 0.846, 0.8214], ["F", "2i", 0.2651, -0.0037, 0.3545], ["F", "2i", 0.2654, 0.4165, 0.355], ["F", "2i", 0.4497, 0.8441, 0.8184]], "relaxed_in": "r²SCAN+rVV10", "before_relaxation": {"source": "a measured one from the Crystallography Open Database", "space_group": "P-1", "cell": {"a": 5.62, "b": 5.68, "c": 12.718, "alpha": 97.48, "beta": 91.38, "gamma": 90.14}, "sites": [["P", "2i", 0.1757, 0.2273, 0.4223], ["P", "2i", 0.2427, 0.8816, 0.9017], ["O", "2i", 0.0777, 0.7678, 0.5601], ["O", "2i", 0.2497, 0.1069, 0.9687], ["N", "2i", 0.2381, 0.3071, 0.7005], ["N", "2i", 0.2462, 0.6337, 0.9547], ["N", "2i", 0.2544, 0.6501, 0.0541], ["N", "2i", 0.2621, 0.6419, 0.141], ["N", "2i", 0.2846, 0.2827, 0.6148], ["N", "2i", 0.3644, 0.2579, 0.5234], ["F", "2i", 0.0298, 0.8465, 0.8246], ["F", "2i", 0.2632, 0.0035, 0.3551], ["F", "2i", 0.2634, 0.4117, 0.3551], ["F", "2i", 0.4411, 0.844, 0.8214]]}}, "values": {"formation_energy_eV_per_atom": -1.16, "energy_above_hull_meV_per_atom": 321, "cohesive_energy_eV_per_atom": 4.38, "band_gap_eV": 5.27, "gap_is_direct": true, "least_direct_gap_eV": 5.27, "density_g_per_cm3": 2.27, "volume_Å3_per_atom": 13.29, "magnetic_order": "none", "dimensions_of_bonding": 0, "is_polar": false, "nearest_neighbours_Å": {"N–N": 1.12, "P–O": 1.45, "P–F": 1.53}, "neighbours": {"P1 and P2": "1 O at 1.45 to 1.46 Å, 2 F at 1.53 to 1.54 Å and 1 N at 1.64 to 1.65 Å", "O1 and O2": "1 P at 1.45 to 1.46 Å", "N1 and N4": "1 N at 1.12 Å", "N2 and N6": "1 N at 1.23 Å and 1 P at 1.64 to 1.65 Å (N–N–P 119 to 121°)", "N3 and N5": "2 N at 1.12 to 1.23 Å (173 to 174° apart)", "F1, F2, F3 and F4": "1 P at 1.53 to 1.54 Å"}, "lowest_mixture_of_other_formulas": [{"formula": "N2", "space_group": "P4_2/mnm", "share_of_atoms": 0.381, "formation_energy_eV_per_atom": -0.047, "structure_is_from": "the Materials Project"}, {"formula": "POF3", "space_group": "P-3m1", "share_of_atoms": 0.318, "formation_energy_eV_per_atom": -2.673, "structure_is_from": "Alexandria"}, {"formula": "PNF2", "space_group": "Cmc2_1", "share_of_atoms": 0.191, "formation_energy_eV_per_atom": -1.964, "structure_is_from": "the Materials Project"}, {"formula": "P2O5", "space_group": "Pnma", "share_of_atoms": 0.111, "formation_energy_eV_per_atom": -2.163, "structure_is_from": "the Materials Project"}], "energy_above_that_mixture_meV_per_atom": 321}, "measured": ["Measured at 135 K: a = 5.620 Å, b = 5.680 Å, c = 12.718 Å, α = 97.48°, β = 91.38° and γ = 90.14° (Inorganic Chemistry, 2010; COD 4315200). The relaxed volume is 7.5% smaller. In the measured cell, the relaxed fractional coordinates put every atom within 0.12 Å of its measured place."], "notes_on_the_results": {"notes": ["Its volume ends 8% smaller than in the measured structure from which it began. The calculation leaves out thermal and zero-point expansion.", "The strongest bonds, judged by their lengths, form separate PON₃F₂ groups, and the shortest contact between those is F–F at 2.88 Å.", "The formation energy is relative to black P (measured enthalpies usually start from red P or else from white P, which lies higher), O₂ molecules, N₂ molecules and F₂ molecules.", "No moments survive from a start with parallel spins.", "The band gap is direct, at Γ. The valence bands are as high at the zone-boundary point k = (0, 0, 0.5), to within 0.01 eV. Here k is in the reciprocal axes of the conventional cell."]}, "run_times": {"relaxation_and_ground_state": ["The learned potential PET-MAD, first guess at the structure, which DFT may not use (28 atoms): 24 s on 4 vCPUs (AMD EPYC).", "r²SCAN+rVV10 single point (28 atoms, 24 k-points, spin-polarised): 6 s on 16 vCPUs (AMD EPYC).", "r²SCAN+rVV10 relaxation, 2 runs (28 atoms): 14 s (120 k-points, 2 steps) and 16 s (24 k-points, 10 steps) on 16 vCPUs.", "r²SCAN+rVV10 single point with band energies, 2 runs (28 atoms, 24 k-points): 7 s (bands at 23 k-points) and 23 s (bands at 106 k-points) on 16 vCPUs.", "Together these used 19 vCPU-minutes."]}}